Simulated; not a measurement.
{"formula": "RuPS", "space_group": "P2_1/c", "property": "point defect", "of": {"defect": "N on S's site"}, "method": {"name": "HSE06 supercell at one k-point, with the atoms held where r²SCAN left them after a search in PBEsol, and corrected for its size", "program": "VASP 6.6.1, with our DFT code for the band gap and the permittivities, and pydefect 0.10.1 for the correction"}, "notes": ["Charges from +3 to −1 were calculated, in a supercell of 72 atoms whose images lie 11.0 Å apart. There, at one mean-value k-point, away from Γ, VASP relaxed 15 defect structures with PBEsol, and then, with r²SCAN, the best at each charge that the defect held. A relaxation stops, often at its first step in the second functional, once it is predicted to gain under 4 meV more in the first or 8 meV in the second, and that gain is counted. One that runs out of steps may have up to 50 meV left. The size correction (after Kumagai and Oba) uses a static permittivity of 22 to 25 by axis.", "This method has missed carriers that trap themselves on low-spin Co in its oxides, so it may miss one on Ru here, and a level near a band edge may in truth be deeper.", "Only the nearest neighbours are listed, so longer bonds may be left out."], "caution": "The crystal's structure or ground state is in some doubt; see the notes after the results.", "structure": {"cell": {"a": 5.747, "b": 5.772, "c": 5.812, "beta": 110.7}, "sites": [["Ru", "4e", 0.226, 0.0023, 0.2073], ["P", "4e", 0.3489, 0.1216, 0.6278], ["S", "4e", 0.1646, 0.6211, 0.309]], "relaxed_in": "r²SCAN", "starting_structure": "a calculated one from the Materials Project"}, "values": {"host_band_gap_eV": 1.24, "stable_charges": [1, -1], "further_charges_may_be_stable": true, "transition_levels": [{"charges": "+1/-1", "above_valence_band_eV": 0.39, "below_conduction_band_eV": 0.85}]}, "ground_state": {"method": "r²SCAN", "program": "our DFT code", "energy_above_hull_meV_per_atom": 92, "magnetic_order": "none"}, "notes_on_the_results": {"notes": ["VASP then ran HSE06 on four of the defect's structures and on the perfect cell, with the atoms held. Those are the states that were stable in r²SCAN or might become so, and the hybrid hasn't tested any other charge. The valence-band top is the perfect cell's highest level, moved by r²SCAN's step from its k-point to the true top, and the gap of 1.2 eV is HSE06's by our DFT code.", "As the Fermi level rises through the gap, the defect's charge goes from +1 to −1. (+1/−1) lies 0.39 eV above the valence-band top and 0.85 eV below the conduction-band bottom. It takes more than one electron at once, but there the charge 0 lies 0.00 eV higher, so near that a negative U isn't shown.", "Counting from the valence-band top, the study from r²SCAN's energies, in the same gap, has (+1/0) at 0.53 eV; (0/−1) at 0.53 eV. Not all of that study's levels are settled.", "At a charge of −1, it has 1 P at 1.80 Å and 3 Ru at 2.22 to 2.36 Å, where S had 1 P at 2.23 Å and 3 Ru at 2.33 Å. At a charge of +1, it has 1 P at 1.71 Å and 3 Ru at 2.18 to 2.40 Å, where S had 1 P at 2.23 Å and 3 Ru at 2.33 Å.", "The remaining notes are on the crystal's structure and ground state.", "The crystal lies 92 meV per atom above another structure of this formula, one from our own calculations in space group P2_1/c too but with its atoms arranged differently.", "At its size, the gap in r²SCAN is typically 20 to 40% too narrow, by our tests, and can be under half the real one."], "on_the_method": {"known_error": "Only two deep acceptors' levels were checked, which were 0.06 and 0.13 eV deeper than measured."}}, "run_times": {"this_property": ["Our DFT code, r²SCAN single point (12 atoms, 48 k-points): 8 s on 4 vCPUs (AMD EPYC).", "Our DFT code, HSE06 single point with band energies (12 atoms, 90 k-points, bands at 5 k-points): 2.1 min on 16 vCPUs (AMD EPYC).", "Our DFT code, r²SCAN single point with band energies (12 atoms, 96 k-points, bands at 4 k-points): 9 s on 4 vCPUs (AMD EPYC).", "Our DFT code, r²SCAN DFPT Γ-point phonons, permittivity and Born charges with their ground state (12 atoms, 150 k-points, further k-points of its own for the field's response): 54 s on 16 vCPUs (AMD EPYC).", "pydefect, finite-size charge corrections, 20 runs: 2 to 4 s each on 4 vCPUs, summing to 46 s.", "Its runs, timed or not, include those on the perfect crystal, and the semilocal search for the defect's structures."]}}